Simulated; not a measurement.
{"formula": "Y2Cr2O7", "space_group": "I4_1/a", "property": "Bader charges", "method": {"name": "r²SCAN+U (U = 1 eV on Cr), with Bader's analysis of the density", "program": "our DFT code", "known_error": "In our tests on over 100 crystals, our DFT code's and VASP's mean charges of an element differed by 0.01 e in the median, and by about 0.3 e at most, in perchlorates, where our DFT code's match a calculation with all the electrons."}, "notes": ["Sites are numbered by element in the order of the structure's list, and are given only where an element's atoms differ by 0.05 e or more.", "A Bader charge is not an oxidation state: in a salt it's usually smaller, and in an alloy it also counts how the atoms share the space.", "Our own script averages the atoms' charges, and gives any maximum of the density on a bond between two like atoms of a non-metal or metalloid to those atoms.", "The remaining notes are on the crystal's structure and ground state.", "r²SCAN+U can choose the wrong magnetic order, or give one to a crystal that really has none."], "caution": "The crystal's structure or ground state is in some doubt; see the notes after the results.", "values": {"mean_charges_e": {"Y": 2.25, "Cr": 2.12, "O": -1.25}, "charges_of_unlike_sites_e": {"O1": -1.44, "O2": -1.22, "O3": -1.22}, "mean_basin_volumes_Å3": {"Y": 11.9, "Cr": 6.9, "O": 12.2}}, "structure": {"origin_choice": 2, "cell": {"a": 7.036, "c": 9.936}, "sites": [["Y", "8c", 0, 0, 0], ["Cr", "8d", 0, 0, 0.5], ["O", "4a", 0, 0.25, 0.125], ["O", "8e", 0, 0.25, 0.422], ["O", "16f", 0.2021, 0.0471, 0.6306]], "relaxed_in": "r²SCAN+U (U = 1 eV on Cr)", "starting_structure": "a calculated one from the Materials Project"}, "ground_state": {"method": "r²SCAN+U", "program": "our DFT code", "energy_above_hull_meV_per_atom": 38, "magnetic_order": "ferromagnetic"}, "notes_on_the_results": {"notes": ["The remaining notes are on the crystal's structure and ground state.", "The crystal's relaxation began in space group P-1 with 22 atoms in the primitive cell, and ended within 0.03 Å of the higher symmetry of space group I4_1/a.", "Learned potentials relaxed some other structures of this formula and put them higher, and DFT didn't calculate them, so one may still be lower.", "In our tests on oxides of tetravalent or pentavalent Cr, so narrow a gap in r²SCAN with a U was typically a quarter of HSE06's. So it may be several times too narrow, though the only one that we could set against measurement was too wide."]}, "run_times": {"this_property": ["Our DFT code, r²SCAN+U single point with Bader charges (22 atoms, 192 k-points, spin-polarised): 72 s on 16 vCPUs (AMD EPYC)."]}}